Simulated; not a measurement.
{"formula": "TiTcRhSn", "space_group": "F-43m", "property": "Mössbauer parameters", "of": {"nucleus": "119Sn"}, "method": {"name": "r²SCAN", "program": "dft", "known_error": "In our tests its isomer shifts missed 27 measured ones by 0.12 mm/s on average, and its splittings were typically a quarter off, and too large for tin(II)."}, "notes": ["The parameters are for atoms at rest. Velocities are for the γ ray of 23.87 keV.", "The isomer shift is against CaSnO₃ or SnO₂, from the density at the nucleus by a straight line that is fitted to the measured shifts of 27 sites. How well it ranks similar crystals hasn't been tested.", "The values leave out spin–orbit coupling."], "caution": "The crystal's structure or ground state is in some doubt; see the notes after the results.", "structure": {"cell": {"a": 6.291}, "sites": [["Ti", "4a", 0, 0, 0], ["Tc", "4c", 0.25, 0.25, 0.25], ["Rh", "4d", 0.75, 0.75, 0.75], ["Sn", "4b", 0.5, 0.5, 0.5]], "relaxed_in": "r²SCAN", "starting_structure": "a calculated one from the Open Quantum Materials Database"}, "values": {"sites": {"Sn": {"isomer_shift_mm_per_s": 1.24, "quadrupole_splitting_mm_per_s": 0}}}, "ground_state": {"method": "r²SCAN", "program": "dft", "energy_above_hull_meV_per_atom": 0, "magnetic_order": "none"}, "notes_on_the_results": {"notes": ["By Löwdin's projections, Sn's valence shell holds 1.29 s and 2.98 p electrons. These counts move charge from anions to cations, so they compare only between sites with like neighbours, and to about 0.03 electron. In a few test crystals an s electron was worth about +3.6 mm/s of shift, and a p electron −0.4.", "The remaining notes are on the crystal's structure and ground state.", "The ground state's bands, in r²SCAN, touch or overlap only slightly, and that functional can close a real gap."]}, "run_times": {"this_property": ["r²SCAN single point with electric field gradients, 2 runs (4 atoms): 28 s (18×18×18 k-mesh) and 62 s (25×25×25 k-mesh) on 4 vCPUs (Intel Xeon).", "r²SCAN single point (4 atoms, 15×15×15 k-mesh): 36 s on 4 vCPUs (Intel Xeon).", "Together these used 8.4 vCPU-minutes."]}}